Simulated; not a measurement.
{"formula": "BaMoO4", "space_group": "P2_1/m", "property": "point defect", "of": {"defect": "interstitial H"}, "method": {"name": "HSE06 supercell at one k-point, with the atoms held where r²SCAN left them after a search in PBEsol, and corrected for its size", "program": "VASP 6.6.1, with our DFT code for the band gap and the permittivities, and pydefect 0.10.1 for the correction", "known_error": "Hydrogen's levels were 0.09 eV from measured ones on average in eight semiconductors, though in wide gaps it came out deep where a shallow state is also seen."}, "notes": ["Charges from +1 to −3 were calculated, in a supercell of 48 atoms whose images lie 9.5 Å apart. There, at one mean-value k-point, away from Γ, VASP relaxed 18 defect structures with PBEsol, and then, with r²SCAN, the best at each charge that the defect held. A relaxation stops, often at its first step in the second functional, once it is predicted to gain under 4 meV more in the first or 8 meV in the second, and that gain is counted. One that runs out of steps may have up to 50 meV left. The size correction (after Kumagai and Oba) uses a static permittivity of 7.8 to 12.2 by axis.", "The study in r²SCAN has these doubts. A charge more negative than −1 would be unusual for this defect, and isn't counted. Its last electrons may be trapped on the host's atoms beside it. Whether a charge more negative than −1 is stable isn't known, since that turns on an energy that this method can't give. The hybrid ran only on its structures, so a level beside a charge of −2 isn't settled here either.", "Only its likeliest places were calculated, so a lower one may have been missed. Only the nearest neighbours are listed, so longer bonds may be left out.", "The remaining notes are on the crystal's structure and ground state.", "In a wide-gap oxide of Ti, V, Nb, Ta, Mo or W, the gap in r²SCAN is typically 0 to 15% below the measured edge of absorption, by our tests."], "caution": "Some of these results are doubtful; see the notes after them.", "values": {"host_band_gap_eV": 5.6, "stable_charges": [1, 0, -1], "further_charges_may_be_stable": true, "transition_levels": [{"charges": "+1/0", "above_valence_band_eV": 4.09, "below_conduction_band_eV": 1.51}, {"charges": "0/-1", "above_valence_band_eV": 4.2, "below_conduction_band_eV": 1.4}]}, "structure": {"cell": {"a": 4.746, "b": 5.871, "c": 7.492, "beta": 98.77}, "sites": [["Ba", "2e", 0.1579, 0.25, 0.3157], ["Mo", "2e", 0.4341, 0.25, 0.789], ["O", "2e", 0.3615, 0.25, 0.012], ["O", "2e", 0.8044, 0.25, 0.7893], ["O", "4f", 0.3055, 0.0088, 0.6559]], "relaxed_in": "r²SCAN", "starting_structure": "a calculated one from the Alexandria database"}, "ground_state": {"method": "r²SCAN", "program": "our DFT code", "energy_above_hull_meV_per_atom": 55, "magnetic_order": "none"}, "notes_on_the_results": {"notes": ["VASP then ran HSE06 on five of the defect's structures and on the perfect cell, with the atoms held. Those are the states that were stable in r²SCAN or might become so, and the hybrid hasn't tested any other charge. The valence-band top is the perfect cell's highest level, moved by r²SCAN's step from its k-point to the true top, and the gap of 5.6 eV is HSE06's by our DFT code.", "As the Fermi level rises through the gap, the defect's charge seems to go from +1 to 0, then −1, then −2. (+1/0) lies 4.09 eV above the valence-band top and 1.51 eV below the conduction-band bottom. (0/−1) lies 4.20 eV above the valence-band top and 1.40 eV below the conduction-band bottom. (−1/−2) isn't settled, and came out 5.28 eV above the valence-band top and 0.32 eV below the conduction-band bottom.", "Counting from the valence-band top, the study from r²SCAN's energies, in the same gap, has (+1/−1) at 3.99 eV; (−1/−2) at 5.14 eV. Not all of that study's levels are settled.", "At a charge of +1, it has 1 O at 1.02 Å. At a charge of 0, with one unpaired electron and 83% of the atoms' spin on one Mo, it has 1 O at 0.99 Å. At a charge of −1, it has 1 Mo at 1.79 Å, and one O atom has moved 1.0 Å away from it. At a charge of −2, with one unpaired electron and 80% of the atoms' spin on two Mo, it has 1 Mo at 1.81 Å and 1 Ba at 2.69 Å, and one O atom has moved 1.4 Å away from it.", "At a charge of −3, HSE06 leaves a force of 0.8 eV/Å, net of any in the perfect cell, on an atom of a localised state that misses being stable by 0.30 eV, so that state might gain up to some tenths of an eV by relaxing.", "The charge 0 is stable by only 0.06 eV, which is within this method's error, so it may not be stable at all. In such a compound of Mo, HSE06's gap may be too wide as well as too narrow, and the levels' depths err with it.", "The remaining notes are on the crystal's structure and ground state.", "The crystal lies 55 meV per atom above another structure of this formula, a measured one (COD 2300459) in space group I4_1/a."]}, "run_times": {"this_property": ["Our DFT code, r²SCAN single point (12 atoms, 40 k-points): 5 s on 4 vCPUs (AMD EPYC).", "Our DFT code, HSE06 single point with band energies (12 atoms, 30 k-points, bands at 9 k-points): 47 s on 16 vCPUs (AMD EPYC).", "Our DFT code, r²SCAN single point with band energies (12 atoms, 90 k-points, bands at 4 k-points): 6 s on 4 vCPUs (AMD EPYC).", "Our DFT code, r²SCAN DFPT Γ-point phonons, permittivity and Born charges with their ground state (12 atoms, 40 k-points, further k-points of its own for the field's response): 26 s on 16 vCPUs (Intel Xeon).", "pydefect, finite-size charge corrections, 24 runs: 1 to 3 s each on 4 vCPUs, summing to 49 s.", "Its runs, timed or not, include those on the perfect crystal, and the semilocal search for the defect's structures."]}}